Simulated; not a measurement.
{"formula": "Ni9CuGa2", "space_group": "P4/mmm", "property": "magnetic moments under pressure", "method": {"name": "r²SCAN, from cells of slightly less and more volume with the shape and atoms relaxed, at 0 K", "program": "dft", "known_error": "In our tests of r²SCAN on three strongly magnetic metals, the net moment's fall with pressure was within 12% of the measured one in two of them, but three times too small in YFe₂, and in 29 crystals whose d ln m/d ln V was 1 or more, another meta-GGA found no magnetic order in half, and typically differed by a factor of two in the rest."}, "notes": ["The remaining notes are on the crystal's structure and ground state.", "r²SCAN can give a metal moments that are too large, or that the real one lacks, and can choose the wrong order."], "values": {"log_moment_slope_with_log_volume": 1.05, "hydrostatic_bulk_modulus_GPa": 203}, "structure": {"cell": {"a": 3.531, "c": 10.548}, "sites": [["Ni", "1a", 0, 0, 0], ["Ni", "2e", 0, 0.5, 0.5], ["Ni", "2g", 0, 0, 0.3324], ["Ni", "4i", 0, 0.5, 0.1641], ["Cu", "1c", 0.5, 0.5, 0], ["Ga", "2h", 0.5, 0.5, 0.3314]], "relaxed_in": "r²SCAN", "starting_structure": "a calculated one from the Alexandria database"}, "ground_state": {"method": "r²SCAN", "program": "dft", "energy_above_hull_meV_per_atom": 27, "magnetic_order": "ferromagnetic"}, "notes_on_the_results": {"notes": ["With 2% less and more volume (steps of 0.02 in ln V), and the shape and atoms relaxed, in the same magnetic order, the pressure changes by +4.26 and −3.86 GPa, which is a bulk modulus of 203 GPa. Each 1% of volume changes a by 0.34% and c by 0.33%.", "The integral of the spin density's size, which is 0.43 μB per atom, changes by −2.09% when squeezed and by +2.12% when stretched, so d ln m/d ln V is 1.05. The net moment changes by −0.061 and +0.061 μB per formula unit."]}, "run_times": {"this_property": ["r²SCAN relaxation in a fixed cell, 7 runs (12 atoms, 726 k-points, spin-polarised): from 23 s (1 step) to 57 s (3 steps) on 16 vCPUs (Intel Xeon), summing to 4.9 min."]}}